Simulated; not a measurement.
{"formula": "CsLuCdTe3", "space_group": "Cmcm", "property": "surface energy and band edges", "of": {"face": "(0 1 0)", "termination": "half a plane of Cs, with 2 Te at 2.13 Å beneath it as cut"}, "method": {"name": "r²SCAN+rVV10 on a slab, with HSE06 for the band edges that are marked so", "program": "dft", "known_error": "In our tests on ten faces, ionisation energies were on average 0.4 eV off in HSE06 and 0.8 in r²SCAN, and up to 1.1 and 1.7 too low (MgO), and seven faces' affinities 0.3 and 0.4 eV off on average, and up to 0.9 and 1.2; the surface energy is untested."}, "notes": ["The cut leaves half of one plane on each side, and a face that ends in a whole plane can have very different values.", "The cut breaks 15.5 Cs–Te (3.82 to 4.01 Å) bonds per nm², for the two new faces together.", "The slab is bare and stoichiometric. A learned potential (PET-OMat) chose its cut and starting positions, from which r²SCAN+rVV10 relaxed it, with its middle held. A reconstruction may have been missed.", "The remaining notes are on the crystal's structure and ground state.", "The gap in r²SCAN+rVV10 is typically 20 to 30% too narrow, by our tests.", "With spin–orbit coupling a gap in r²SCAN+rVV10 is usually too narrow, so it needn't be nearer the real one than the gap without."], "values": {"surface_energy_J_per_m2": 0.29, "ionisation_energy_eV": 2.7, "electron_affinity_eV": 0.89, "ionisation_energy_hse06_eV": 2.91, "electron_affinity_hse06_eV": 0.72, "gap_at_face_eV": 1.81, "tensile_surface_stress_averaged_over_directions_N_per_m": 0.0, "outer_atoms_move_out_from_slab_middle_A": {"Cs": -0.34}}, "structure": {"cell": {"a": 4.438, "b": 16.738, "c": 11.662}, "sites": [["Cs", "4c", 0, 0.2507, 0.25], ["Lu", "4a", 0, 0, 0], ["Cd", "4c", 0, 0.5422, 0.25], ["Te", "4c", 0, 0.9365, 0.25], ["Te", "8f", 0, 0.3771, 0.5419]], "relaxed_in": "r²SCAN+rVV10", "starting_structure": "a measured one from the Crystallography Open Database", "slab": {"atoms": 72, "thickness_A": 25.1, "surface_cell": {"a": 8.88, "b": 11.66, "gamma": 90.0}}}, "ground_state": {"method": "r²SCAN+rVV10", "program": "dft", "energy_above_hull_meV_per_atom": 0, "magnetic_order": "none"}, "notes_on_the_results": {"notes": ["The values leave out spin–orbit coupling, which takes the crystal's gap from 1.81 to 1.57 eV, and can move both band edges."]}, "run_times": {"this_property": ["The learned potential PET-OMat, first guess at the structure, which DFT may not use (12 atoms): 17 s on 4 vCPUs (Intel Xeon).", "The learned potential PET-OMat, screening and relaxations of candidate slabs, 3 runs (at most 128 atoms): from 60 s (1 face) to 6.7 min (15 faces) on 16 vCPUs, summing to 8.8 min.", "r²SCAN+rVV10 relaxation in a fixed cell, 2 runs (4 k-points, cell with vacuum): 74 s (48 atoms, 5 steps) and 1.9 min (72 atoms, 4 steps) on 16 vCPUs (AMD EPYC).", "r²SCAN+rVV10 single point, 2 runs (6 k-points, cell with vacuum): 4 s (48 atoms) and 5 s (72 atoms) on one H100 GPU.", "r²SCAN+rVV10 single point (24 atoms, 18 k-points): 29 s on 4 vCPUs (Intel Xeon 6975P-C).", "r²SCAN+rVV10 single point with band energies, 3 runs (cell with vacuum): from 2.3 min (60 atoms, 5 k-points, bands at 15 k-points) to 3.6 min (72 atoms, 6 k-points, bands at 17 k-points) on 16 vCPUs (AMD EPYC), summing to 9.3 min.", "r²SCAN+rVV10 single point with band energies (12 atoms, 24 k-points, bands at 1 k-point): 15 s on 4 vCPUs (AMD EPYC).", "HSE06 single point with band energies (12 atoms, 24 k-points, bands at 1 k-point): 25 s on 16 vCPUs (AMD EPYC).", "r²SCAN+rVV10 single point, 11 runs: from 11 s (24 atoms, 24 k-points) to 2.4 min (36 atoms, 52 k-points, cell with vacuum) on 16 vCPUs (AMD EPYC), summing to 8.9 min.", "r²SCAN+rVV10 single point, 2 runs (12 atoms): 16 s (30 k-points) and 19 s (40 k-points) on 4 vCPUs (AMD EPYC).", "HSE06 single point, 3 runs (cell with vacuum): from 1.9 min (36 atoms, 3 k-points) to 3.1 min (48 atoms, 4 k-points) on 16 vCPUs (AMD EPYC), summing to 6.9 min.", "r²SCAN+rVV10 relaxation in a fixed cell, 4 runs (4 k-points, cell with vacuum): from 34 s (36 atoms, 5 steps) to 2.0 min (72 atoms, 6 steps) on 16 vCPUs (AMD EPYC), summing to 4.5 min.", "r²SCAN+rVV10 single point with band energies (12 atoms, 20 k-points, bands at 1 k-point): 9 s on 4 vCPUs (AMD EPYC 9R45).", "Together these used 11 vCPU-hours and 9 s of an H100.", "These runs were for 4 cuts of its faces together."]}}